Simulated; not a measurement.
{"formula": "Sr6MnIn(BO3)6", "space_group": "P-1", "property": "electric field gradients and quadrupole couplings", "method": {"name": "r²SCAN+U (U = 1.7 eV on Mn)", "program": "dft", "known_error": "In our tests on 74 crystals, none a known magnet or with a U, 83 quadrupole couplings lay typically 10% from the measured ones, but small ones can be far off, and in four salts with nearly degenerate d orbitals Fe's Mössbauer splittings were mostly 1.6 to 3 times too large."}, "notes": ["The gradients are for atoms at rest. Vzz is the tensor's principal value of largest size. A coupling is the size of eQVzz/h, for the isotope's tabulated quadrupole moment Q (Stone, IAEA, INDC(NDS)-0833, 2021). A site's number counts its element's sites in the structure's order.", "Spin–orbit coupling is left out, which can move the gradients at and beside In. In our tests it moved some heavy elements' by next to nothing, and Bi's in Bi₂Se₃ by over half.", "The gradients are those of the magnetic state, whose order, uneven filling of the orbitals or slight distortion can give a site a gradient or an asymmetry that the structure's symmetry forbids. Where it makes a site's atoms differ, the largest is given. An NQR line leaves out the hyperfine field of that order, which would split it.", "The remaining notes are on the crystal's structure and ground state.", "In our tests on oxides, the gap in r²SCAN with a U missed measured ones by 0.5 eV on average, and was about as often too wide as too narrow.", "r²SCAN+U can choose the wrong magnetic order, or give one to a crystal that really has none.", "With a U, an order of the d orbitals can distort a crystal far more than it really does."], "caution": "Some of these results are doubtful; see the notes after them.", "values": {"sites": {"Sr1": {"Vzz_1e21_V_per_m2": -5.47, "asymmetry": 0.68, "isotope": "87Sr", "quadrupole_coupling_size_MHz": 40.4, "highest_NQR_line_MHz": 6.47}, "Sr2": {"Vzz_1e21_V_per_m2": -4.9, "asymmetry": 0.23, "isotope": "87Sr", "quadrupole_coupling_size_MHz": 36.1, "highest_NQR_line_MHz": 5.99}, "Sr3": {"Vzz_1e21_V_per_m2": 4.89, "asymmetry": 0.99, "isotope": "87Sr", "quadrupole_coupling_size_MHz": 36.1, "highest_NQR_line_MHz": 5.5}, "Mn": {"Vzz_1e21_V_per_m2": -6.08, "asymmetry": 0.17, "isotope": "55Mn", "quadrupole_coupling_size_MHz": 48.5, "highest_NQR_line_MHz": 14.5}, "In": {"Vzz_1e21_V_per_m2": 3.96, "asymmetry": 0.95, "Vzz_axis": "at 90° to its shortest bond (to O)", "isotope": "115In", "quadrupole_coupling_size_MHz": 73.9, "highest_NQR_line_MHz": 11.4}, "B1": {"Vzz_1e21_V_per_m2": 2.71, "asymmetry": 0.16, "isotope": "11B", "quadrupole_coupling_size_MHz": 2.66, "highest_NQR_line_MHz": 1.34}, "B2": {"Vzz_1e21_V_per_m2": 2.7, "asymmetry": 0.25, "isotope": "11B", "quadrupole_coupling_size_MHz": 2.65, "highest_NQR_line_MHz": 1.34}, "B3": {"Vzz_1e21_V_per_m2": 2.7, "asymmetry": 0.25, "isotope": "11B", "quadrupole_coupling_size_MHz": 2.65, "highest_NQR_line_MHz": 1.34}, "O1": {"Vzz_1e21_V_per_m2": -6.01, "asymmetry": 0.59, "isotope": "17O", "quadrupole_coupling_size_MHz": 3.72, "highest_NQR_line_MHz": 1.05}, "O2": {"Vzz_1e21_V_per_m2": -6.1, "asymmetry": 0.5, "isotope": "17O", "quadrupole_coupling_size_MHz": 3.78, "highest_NQR_line_MHz": 1.08}, "O3": {"Vzz_1e21_V_per_m2": 7.0, "asymmetry": 0.7, "isotope": "17O", "quadrupole_coupling_size_MHz": 4.33, "highest_NQR_line_MHz": 1.2}, "O4": {"Vzz_1e21_V_per_m2": -7.77, "asymmetry": 0.64, "isotope": "17O", "quadrupole_coupling_size_MHz": 4.81, "highest_NQR_line_MHz": 1.35}, "O5": {"Vzz_1e21_V_per_m2": 6.87, "asymmetry": 0.92, "isotope": "17O", "quadrupole_coupling_size_MHz": 4.25, "highest_NQR_line_MHz": 1.14}, "O6": {"Vzz_1e21_V_per_m2": -5.87, "asymmetry": 0.51, "isotope": "17O", "quadrupole_coupling_size_MHz": 3.64, "highest_NQR_line_MHz": 1.04}, "O7": {"Vzz_1e21_V_per_m2": -7.54, "asymmetry": 0.7, "isotope": "17O", "quadrupole_coupling_size_MHz": 4.67, "highest_NQR_line_MHz": 1.3}, "O8": {"Vzz_1e21_V_per_m2": -6.01, "asymmetry": 0.45, "isotope": "17O", "quadrupole_coupling_size_MHz": 3.72, "highest_NQR_line_MHz": 1.08}, "O9": {"Vzz_1e21_V_per_m2": -7.68, "asymmetry": 0.57, "isotope": "17O", "quadrupole_coupling_size_MHz": 4.75, "highest_NQR_line_MHz": 1.35}}}, "structure": {"cell": {"a": 7.573, "b": 7.585, "c": 7.714, "alpha": 104.63, "beta": 105.54, "gamma": 105.32}, "sites": [["Sr", "2i", 0.153, 0.6695, 0.7624], ["Sr", "2i", 0.2328, 0.8482, 0.337], ["Sr", "2i", 0.3344, 0.2383, 0.8448], ["Mn", "1a", 0, 0, 0], ["In", "1h", 0.5, 0.5, 0.5], ["B", "2i", 0.1266, 0.2057, 0.4603], ["B", "2i", 0.2075, 0.4508, 0.1286], ["B", "2i", 0.449, 0.1309, 0.2064], ["O", "2i", 0.0034, 0.9371, 0.7089], ["O", "2i", 0.0625, 0.3142, 0.5825], ["O", "2i", 0.0713, 0.2679, 0.0044], ["O", "2i", 0.2275, 0.5081, 0.3205], ["O", "2i", 0.2681, 0.0029, 0.0684], ["O", "2i", 0.2998, 0.5743, 0.0537], ["O", "2i", 0.3255, 0.2291, 0.5123], ["O", "2i", 0.4282, 0.9436, 0.6982], ["O", "2i", 0.4933, 0.6734, 0.7718]], "relaxed_in": "r²SCAN+U (U = 1.7 eV on Mn)", "starting_structure": "a calculated one from the Materials Cloud three-dimensional crystals database, as copied in the data set Massive Atomic Diversity"}, "ground_state": {"method": "r²SCAN+U", "program": "dft", "energy_above_hull_meV_per_atom": 0, "magnetic_order": "ferromagnetic", "kind_of_order_is_decided_in_this_method": false}, "notes_on_the_results": {"notes": ["By Löwdin's projections, In's p orbital along the axis of Vzz holds 0.35 electrons, and the two across it 0.36 each on average. These counts move charge from anions to cations, so they compare only between sites with like neighbours, and to about 0.03 electron. In our tests an imbalance of under 0.2 electron followed the gradient poorly.", "Where the asymmetry is near 1, Vzz's sign and axis say little.", "The remaining notes are on the crystal's structure and ground state.", "The crystal's relaxation began in space group R-3 with 32 atoms in the primitive cell, and didn't keep that symmetry.", "The magnetic order is undecided, since the lowest states are too close to rank with confidence. The spins lie 7.6 Å or more apart and hardly couple, so they would be paramagnetic at all but the lowest temperatures.", "The gap depends on the order: in r²SCAN+U and on the same k-points, another state, with opposed spins and no net moment, has a gap that is 0.07 eV wider.", "The electrons with a U may settle in several states, and this is the lowest that a search found in this cell."]}, "run_times": {"this_property": ["r²SCAN+U single point with electric field gradients (32 atoms, 120 k-points, spin-polarised): 53 s on 16 vCPUs (AMD EPYC).", "r²SCAN+U single point (32 atoms, 120 k-points, spin-polarised): 77 s on 16 vCPUs (AMD EPYC).", "Together these used 35 vCPU-minutes."]}}